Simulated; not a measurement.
{"formula": "LiGaSi2O6", "space_group": "C2/c", "property": "orbital make-up of the electronic states", "method": {"name": "r²SCAN, with Löwdin's projections of the states", "program": "our DFT code", "known_error": "In our tests on 61 crystals, our DFT code and VASP agreed within 0.05 eV on a centre and 1 point on a share nine times in ten, but another choice of orbitals often changes a share by 10 to 60% of itself, and typically moves a centre by 0.1 eV, or by 0.3 for an early metal's d and 0.7 for a metal's p."}, "notes": ["Our DFT code projects the states on free atoms' orbitals, made orthogonal by Löwdin's method, and our own script averages over energy, so counts and shares are approximate.", "A shell's centre is the mean energy of the middle 80% of its filled states, over all its element's atoms, and its marks are the means around their 10% and 90% points. Its count includes its share of the bonds, so a formally empty shell has one too.", "What a shell has below the lowest energy that is counted, as in the 2s bands of N, O and F, is left out, so its count can be short.", "Energies are from the valence-band top, and states are counted down to −12 eV, or −17 for Ga 4s. A shell may have gaps between its marks, so its centre is a mean and needn't be a level. Weight in a distant band can pull a mark far out, and the centre too.", "The shares of the highest filled and the lowest empty state are means over any states that are degenerate with them. Those within 0.3 eV can differ, since a flatter band nearby can outweigh that state.", "The remaining notes are on the crystal's structure and ground state.", "The gap in r²SCAN is typically 20 to 30% too narrow, by our tests."], "caution": "Some of these results are doubtful; see the notes after them.", "values": {"filled_shells": {"Ga 4s": {"electrons_per_atom": 0.5, "centre_eV": -6.12, "lower_mark_eV": -7.5, "upper_mark_eV": -3.4}, "Ga 4p": {"electrons_per_atom": 0.8, "centre_eV": -3.97, "lower_mark_eV": -5.8, "upper_mark_eV": -1.8}, "Si 3p": {"electrons_per_atom": 0.9, "centre_eV": -4.36, "lower_mark_eV": -6.6, "upper_mark_eV": -1.7}, "O 2p": {"electrons_per_atom": 5.1, "centre_eV": -2.52, "lower_mark_eV": -6.1, "upper_mark_eV": -0.5}}, "shares_within_0.3_eV_of_the_valence_band_top_percent": {"O 2p": 97, "Si 3p": 1, "the rest": 2}, "shares_within_0.3_eV_of_the_conduction_band_bottom_percent": {"Ga 4s": 26, "O 2p": 6, "Si 3p": 3, "Ga 4p": 1, "the rest": 64}, "shares_of_the_highest_filled_state_percent": {"O 2p": 98, "the rest": 1}, "shares_of_the_lowest_empty_state_percent": {"Ga 4s": 25, "O 2p": 4, "Si 3p": 2, "the rest": 69}}, "structure": {"cell": {"a": 9.563, "b": 8.594, "c": 5.274, "beta": 110.34}, "sites": [["Li", "4e", 0, 0.243, 0.25], ["Ga", "4e", 0, 0.5987, 0.25], ["Si", "8f", 0.2026, 0.0912, 0.7383], ["O", "8f", 0.114, 0.4159, 0.1444], ["O", "8f", 0.133, 0.2616, 0.6707], ["O", "8f", 0.1432, -0.0034, 0.4537]], "relaxed_in": "r²SCAN", "starting_structure": "a measured one from the Crystallography Open Database"}, "ground_state": {"method": "r²SCAN", "program": "our DFT code", "energy_above_hull_meV_per_atom": 13, "magnetic_order": "none"}, "notes_on_the_results": {"notes": ["The rest of the states lies in shells that aren't named, such as most elements' outer s, or in no orbital, as between the atoms. At the conduction-band bottom it is so large that the named shells are a poor description. Most metals' empty p shells aren't projected on, so their neighbours' counts and shares take in part of that weight."]}, "run_times": {"this_property": ["Our DFT code, r²SCAN single point with density of states (20 atoms, 80 k-points, 891-point k-mesh for the density of states): 24 s on 16 vCPUs (AMD EPYC)."]}}